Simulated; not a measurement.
{"formula": "CaCoP2O7", "space_group": "P-1", "property": "band gap", "method": {"name": "HSE06, without phonons or spin–orbit coupling", "program": "dft", "known_error": "In our tests on 44 magnetic insulators of 3d metals, HSE06 missed the measured gap, mostly an edge of absorption, by 0.7 eV on average, and was usually too wide."}, "notes": ["Whether the gap is direct is judged in the zone of the magnetic cell, which is twice as large as the crystal's primitive cell and folds its bands.", "Excitations within a partly filled d shell can absorb light far below this gap.", "The remaining notes are on the crystal's structure and ground state.", "r²SCAN+U can choose the wrong magnetic order, or give one to a crystal that really has none."], "caution": "The crystal's structure or ground state is in some doubt; see the notes after the results.", "structure": {"cell": {"a": 6.564, "b": 6.544, "c": 6.463, "alpha": 96.83, "beta": 87.56, "gamma": 114.02}, "sites": [["Ca", "2i", 0.1915, 0.2367, 0.3695], ["Co", "2i", 0.225, 0.6, 0.8505], ["P", "2i", 0.2544, 0.7334, 0.3585], ["P", "2i", 0.3251, 0.1383, 0.873], ["O", "2i", 0.1326, 0.5526, 0.1777], ["O", "2i", 0.1383, 0.8821, 0.4383], ["O", "2i", 0.1508, 0.8992, 0.8786], ["O", "2i", 0.2565, 0.2929, 0.7643], ["O", "2i", 0.3026, 0.6132, 0.5267], ["O", "2i", 0.4328, 0.2485, 0.0856], ["O", "2i", 0.4821, 0.8991, 0.2699]], "relaxed_in": "r²SCAN+U (U = 2.3 eV on Co)", "starting_structure": "a calculated one from the Materials Project"}, "values": {"band_gap_eV": 4.96, "gap_type": "direct", "least_direct_gap_eV": 4.96, "sizes_of_the_largest_moments_within_atomic_spheres_μB": {"Co": 2.67}}, "ground_state": {"method": "r²SCAN+U", "program": "dft", "energy_above_hull_meV_per_atom": 5, "band_gap_eV": 3.79, "magnetic_order": "antiferromagnetic"}, "notes_on_the_results": {"notes": ["The remaining notes are on the crystal's structure and ground state.", "The crystal's relaxation moved far from the starting structure.", "The crystal lies 5 meV per atom above another structure of this formula, one built by analogy with a form of CaCuP₂O₇, in space group P2_1/c."]}, "run_times": {"this_property": ["HSE06 single point with band energies (44 atoms, 12 k-points, bands at 2 k-points, spin-polarised): 19 min on 16 vCPUs (AMD EPYC)."]}}